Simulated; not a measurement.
{"formula": "Pb2O3", "space_group": "R-3", "property": "electronic permittivity and Born charges", "method": {"name": "HSE06 perturbation theory, with the ions held, on the structure from r²SCAN", "program": "dft", "known_error": "In our tests of HSE06 on 19 crystals without moments, the electronic permittivity was typically 2% from the measured one, and at worst 35% too low."}, "notes": ["The indices and the reflectance, at normal incidence, hold well below the gap and above the vibrations, and the polarisability is by Clausius and Mossotti's relation. A single permittivity is a mean over directions, and the single index and the reflectance follow from the mean electronic permittivity. The principal indices are listed lowest first, and the birefringence is their spread.", "Tensors have x along a and y in the plane of a and b, and a Born tensor is that of the atom at its site's listed position, with a row for each direction of the field. An element's sites are numbered in the structure's order.", "The structure's stability wasn't tested in HSE06.", "The values leave out spin–orbit coupling.", "The remaining notes are on the crystal's structure and ground state.", "The gap in r²SCAN is typically 20 to 30% too narrow, by our tests."], "caution": "The crystal's structure or ground state is in some doubt; see the notes after the results.", "structure": {"cell": {"a": 5.693, "c": 19.052}, "sites": [["Pb", "6c", 0, 0, 0.1173], ["Pb", "6c", 0, 0, 0.3356], ["O", "18f", 0.0042, 0.3578, 0.938]], "relaxed_in": "r²SCAN", "starting_structure": "a calculated one from the Open Quantum Materials Database"}, "values": {"electronic_permittivity": 4.99, "refractive_index": 2.23, "principal_refractive_indices": [2.12, 2.288, 2.288], "birefringence": 0.168, "reflectance_below_the_gap": 0.146, "electronic_polarisability_Å3_per_formula_unit": 12.1, "electronic_permittivity_tensor": [[5.24, 0, 0], [0, 5.24, 0], [0, 0, 4.5]], "born_charges_e": [{"site": "Pb1", "mean": 2.89, "tensor": [[3.0, 0.01, 0], [-0.01, 3.0, 0], [0, 0, 2.66]]}, {"site": "Pb2", "mean": 4.26, "tensor": [[4.77, -0.07, 0], [0.07, 4.77, 0], [0, 0, 3.23]]}, {"site": "O", "mean": -2.38, "tensor": [[-2.42, 0.27, 0.72], [0.23, -2.76, -0.88], [0.59, -0.73, -1.96]]}]}, "ground_state": {"method": "r²SCAN", "program": "dft", "energy_above_hull_meV_per_atom": 30, "magnetic_order": "none"}, "notes_on_the_results": {"notes": ["The remaining notes are on the crystal's structure and ground state.", "Another structure of this formula, one from the Materials Project in space group P2_1/c, lies 21 meV per atom below the crystal."]}, "run_times": {"this_property": ["HSE06 single point (10 atoms, 25 k-points): 6 s on 16 vCPUs (AMD EPYC).", "HSE06 DFPT permittivity and Born charges with their ground state (10 atoms, 25 k-points, further k-points of its own for the field's response): 32 s on 16 vCPUs (AMD EPYC).", "Together these used 10 vCPU-minutes."]}}